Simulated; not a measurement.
{"material": "amorphous SiO₂/largely crystalline HfO₂ with an oxide layer of 75% Na and 25% Ti", "family": "dipole layers between amorphous silica and largely crystalline hafnia", "design": {"dopant": "Ti", "codopant": "Na", "share": 75}, "added_cations_1e14_per_cm2": {"Na": 5.44, "Ti": 1.81}, "method": "Learned potentials made this structure. NEP89 quenched the two films, and PET-MAD relaxed them, and then, with every mass set to 25 u, melted the middle of the stack at 5000 K, held it at 3200 K for 4.5 ps, cooled it to 1400 K in 9 ps and then to 100 K, and relaxed it. r²SCAN at 500 eV (PAW, Γ point, dipole correction) then relaxed it for up to 12 steps, towards 0.12 eV/Å. Atoms tagged 0 stayed where the potentials put them, and those tagged 2 moved as one body. The undoped stacks' and crystalline oxides' values were calculated beforehand in the DFT code, with the same PAW files. A threshold shift is the vacuum step of a blank, which is the same stack with a layer of HfO₂, less this stack's.", "check_against_measurements": "This method missed its check: for six elements, differences between mean shifts were 0.32 V off, where 0.25 was allowed and predicting no change gives 0.44. That supports a large change's direction, and not its size. The other quantities are unchecked. No measured shift was compared for Na. Measured with Ti alone, in other stacks: about +0.25 V for 1 nm of its oxide (Maeng et al., Applied Physics Letters 96, 082905, 2010).", "limits": "There is no silicon channel, gate metal or fixed charge, and the layer was put at the interface by hand. The potentials have no explicit long-range electrostatics. PET-MAD's energies favour large dipoles more than r²SCAN's do, so it probably exaggerates differences between layers. The slab's free faces can set its gap. The melt's height is fixed by an assumed volume for each oxide, which the added thickness mostly repeats.", "note": "This is one small glass. Its step scatters from glass to glass by 0.6 to 1.2 V, depending on the layer, so only the mean of many is a prediction. A state's shares are as the DFT code divides it among the atoms, and another division would give other shares.", "zero_of_the_shifts": "The blank only adds HfO₂ to HfO₂, which should shift nothing, yet its vacuum step lies 0.26 ± 0.05 V from that of the stack with no layer, for an unknown cause. So the zero of these shifts is unsure by about that much, and those from the blank were mostly more negative than the measured ones.", "threshold_shift_of_all_cells_V": {"mean": -1.309, "standard_error": 0.075, "cells": 128, "mean_from_the_stack_with_no_layer": -1.045}, "r2SCAN": {"vacuum_step_hafnia_less_silica_eV": -1.775, "slab_gap_eV": 3.163, "highest_filled_state_shares": {"O": 0.94, "Si": 0.04, "Hf": 0.0, "Na": 0.02, "Ti": 0.0}, "lowest_empty_state_shares": {"O": 0.22, "Si": 0.01, "Hf": 0.06, "Na": 0.0, "Ti": 0.7}, "threshold_shift_V": -0.001, "largest_force_left_eV_per_angstrom": 0.095, "dopants": {"Na": {"effective_coordination_number": 3.8, "oxygen_bond_angstrom": 2.373, "share_of_its_oxygens_on_Si": 0.73, "share_of_its_oxygens_on_Hf": 0.55}, "Ti": {"effective_coordination_number": 3.83, "oxygen_bond_angstrom": 1.813, "share_of_its_oxygens_on_Si": 0.5, "share_of_its_oxygens_on_Hf": 0.62}}, "Si_O_Si_bridges": 37, "oxygens_on_one_Si": 22, "O_O_bonds": 0}, "structure_from_the_learned_potentials": {"cell_angstrom": [10.5, 10.5, 29.0], "elements": "O O Si O Si Si Si O O O O Si O O O O O O O Si O Si O Si O Si Si O O Si O Si O O O O O Si O O Si O Si Si O O Si O O O O Si Si O O O Si O Si O O O O O O O O Si O Si Si O O O O O Hf O O Hf Hf Hf O O Hf O O O O O Hf O O Hf Hf Hf Hf O O O O O Hf O Hf O O O Hf O O O O O O O Hf Hf Hf Hf Hf O Hf Hf O O O O O O Hf O O Hf O O O Hf O O Hf O O O Na Na Na O Ti O Na O O Na Na O O Ti O", "tags": "101011100100100101101010100100100100001110111010000001001110011101100010112121111111211222211212121111211221211222221111112121111111211112211111111111111111111", "positions_angstrom": [[6.657, 5.855, 12.251], [4.858, 1.587, 7.663], [4.921, 6.764, 9.586], [4.294, 5.002, 6.742], [9.381, 0.745, 14.077], [2.632, 0.93, 11.243], [3.95, 3.528, 15.025], [9.667, 4.363, 6.146], [8.791, 8.791, 8.289], [3.604, 1.254, 9.98], [9.619, 6.216, 7.809], [8.195, 3.984, 6.767], [4.774, 7.55, 12.802], [8.882, 0.385, 5.195], [7.023, 5.058, 6.41], [6.98, 2.494, 10.355], [2.601, 3.229, 5.93], [2.661, 9.884, 11.617], [9.038, 0.979, 9.538], [2.325, 1.642, 6.031], [3.268, 7.996, 15.054], [7.65, 1.052, 6.04], [5.909, 7.768, 10.464], [9.894, 7.629, 8.546], [7.346, 8.282, 12.813], [5.708, 5.776, 6.998], [1.197, 8.036, 6.27], [9.561, 3.174, 10.626], [0.794, 8.129, 7.867], [0.125, 5.529, 6.715], [4.109, 5.768, 10.477], [8.999, 10.402, 8.295], [2.305, 1.253, 7.634], [2.377, 3.205, 14.661], [0.942, 1.291, 5.288], [7.701, 0.554, 7.592], [5.988, 5.991, 8.586], [3.509, 1.893, 8.541], [10.127, 7.393, 10.081], [9.68, 6.662, 13.112], [4.095, 1.102, 13.642], [0.524, 9.231, 5.417], [6.21, 7.458, 12.04], [3.565, 7.662, 16.585], [4.976, 10.37, 13.136], [8.339, 3.732, 8.363], [1.049, 3.933, 14.06], [3.242, 3.494, 8.55], [4.696, 9.592, 7.107], [5.389, 7.23, 6.337], [7.774, 2.646, 5.988], [4.857, 0.524, 6.405], [4.173, 8.086, 7.014], [1.497, 5.461, 13.778], [3.883, 7.493, 8.508], [3.593, 0.827, 5.422], [8.369, 2.556, 9.623], [2.81, 7.951, 19.426], [0.726, 6.889, 13.588], [1.544, 5.079, 7.375], [6.196, 0.616, 5.507], [9.48, 1.216, 12.495], [2.971, 0.313, 14.553], [1.784, 7.712, 12.708], [0.556, 6.672, 5.649], [1.137, 1.455, 10.91], [3.32, 1.843, 12.408], [10.387, 0.167, 5.775], [2.803, 8.039, 6.154], [2.924, 4.26, 7.145], [10.43, 2.246, 11.643], [10.269, 0.291, 7.385], [8.31, 4.959, 16.953], [8.495, 0.983, 21.024], [6.069, 4.62, 21.982], [7.213, 4.035, 14.495], [1.794, 6.366, 22.958], [5.016, 6.386, 20.518], [9.147, 9.682, 14.252], [1.769, 6.282, 19.076], [4.946, 2.884, 18.223], [5.52, 9.891, 18.243], [6.576, 8.186, 17.908], [8.435, 8.164, 20.908], [9.479, 1.118, 22.736], [3.063, 4.526, 19.139], [3.419, 1.502, 19.082], [6.067, 1.12, 21.989], [8.265, 2.868, 23.083], [3.124, 8.118, 22.92], [6.957, 6.372, 21.363], [0.335, 4.485, 19.024], [6.092, 4.483, 18.2], [1.794, 9.864, 22.962], [3.938, 8.108, 21.041], [6.957, 2.869, 21.364], [1.675, 2.826, 19.029], [8.263, 6.362, 23.079], [8.213, 1.588, 14.773], [4.664, 6.522, 16.848], [4.039, 9.077, 17.271], [9.759, 9.766, 18.228], [9.481, 4.618, 22.724], [0.272, 1.198, 14.782], [8.581, 7.817, 14.398], [3.12, 1.116, 22.91], [0.042, 2.86, 22.02], [0.635, 3.308, 12.642], [6.957, 9.87, 21.367], [8.459, 4.656, 20.974], [2.496, 6.206, 21.091], [8.262, 9.864, 23.089], [0.042, 6.366, 22.023], [0.041, 9.864, 22.032], [6.066, 8.12, 21.99], [0.754, 4.613, 23.796], [4.042, 4.655, 21.078], [3.978, 1.134, 21.079], [0.324, 8.259, 16.886], [8.761, 4.377, 18.854], [8.654, 3.293, 15.751], [9.152, 2.527, 17.56], [9.479, 8.118, 22.732], [8.485, 8.249, 18.769], [3.122, 4.62, 22.908], [2.092, 7.047, 17.144], [0.354, 1.472, 19.591], [2.712, 9.945, 21.163], [4.076, 3.528, 16.599], [0.003, 7.285, 18.7], [6.583, 6.196, 17.267], [5.036, 9.838, 20.243], [0.754, 1.118, 23.805], [9.039, 1.059, 18.986], [7.438, 10.044, 19.314], [4.477, 4.833, 14.23], [2.581, 2.84, 21.094], [1.793, 2.865, 22.956], [0.753, 8.112, 23.804], [0.319, 7.631, 14.984], [3.419, 8.885, 13.313], [1.676, 2.188, 17.148], [5.862, 1.227, 17.639], [5.075, 2.916, 20.403], [5.359, 3.932, 10.126], [6.935, 0.956, 12.079], [1.735, 8.084, 10.352], [1.396, 9.923, 16.706], [6.248, 5.364, 13.985], [7.708, 2.734, 19.502], [3.31, 5.728, 12.444], [4.825, 2.26, 14.471], [6.935, 6.641, 15.142], [1.719, 10.049, 19.098], [9.048, 5.735, 11.076], [8.83, 7.862, 16.62], [10.32, 3.968, 15.068], [1.686, 0.946, 15.853], [7.74, 6.285, 19.17]]}, "structure_after_r2SCAN": {"cell_angstrom": [10.5, 10.5, 29.0], "elements": "O O Si O Si Si Si O O O O Si O O O O O O O Si O Si O Si O Si Si O O Si O Si O O O O O Si O O Si O Si Si O O Si O O O O Si Si O O O Si O Si O O O O O O O O Si O Si Si O O O O O Hf O O Hf Hf Hf O O Hf O O O O O Hf O O Hf Hf Hf Hf O O O O O Hf O Hf O O O Hf O O O O O O O Hf Hf Hf Hf Hf O Hf Hf O O O O O O Hf O O Hf O O O Hf O O Hf O O O Na Na Na O Ti O Na O O Na Na O O Ti O", "tags": "101011100100100101101010100100100100001110111010000001001110011101100010112121111111211222211212121111211221211222221111112121111111211112211111111111111111111", "positions_angstrom": [[6.623, 6.1, 12.439], [4.858, 1.587, 7.663], [4.93, 6.774, 9.59], [4.294, 5.002, 6.742], [9.287, 1.108, 14.184], [2.612, 1.198, 11.326], [3.822, 3.856, 15.103], [9.667, 4.363, 6.146], [8.791, 8.791, 8.289], [3.565, 1.336, 10.016], [9.619, 6.216, 7.809], [8.195, 3.984, 6.767], [4.715, 7.824, 12.807], [8.882, 0.385, 5.195], [7.023, 5.058, 6.41], [6.942, 2.436, 10.319], [2.601, 3.229, 5.93], [2.596, 10.168, 11.753], [9.046, 0.993, 9.54], [2.325, 1.642, 6.031], [3.271, 8.374, 15.172], [7.65, 1.052, 6.04], [5.896, 7.829, 10.456], [9.894, 7.629, 8.546], [7.275, 8.59, 12.766], [5.708, 5.776, 6.998], [1.197, 8.036, 6.27], [9.475, 3.281, 10.63], [0.794, 8.129, 7.867], [0.125, 5.529, 6.715], [4.169, 5.798, 10.548], [8.999, 10.402, 8.295], [2.305, 1.253, 7.634], [2.256, 3.489, 14.711], [0.942, 1.291, 5.288], [7.701, 0.554, 7.592], [5.988, 5.991, 8.586], [3.509, 1.893, 8.541], [10.117, 7.436, 10.091], [9.605, 7.025, 13.188], [4.09, 1.422, 13.706], [0.524, 9.231, 5.417], [6.158, 7.661, 12.061], [3.523, 8.098, 16.725], [4.963, 10.667, 13.226], [8.339, 3.732, 8.363], [0.924, 4.242, 14.134], [3.242, 3.494, 8.55], [4.696, 9.592, 7.107], [5.389, 7.23, 6.337], [7.774, 2.646, 5.988], [4.857, 0.524, 6.405], [4.173, 8.086, 7.014], [1.38, 5.772, 13.878], [3.883, 7.493, 8.508], [3.593, 0.827, 5.422], [8.341, 2.571, 9.62], [2.739, 8.408, 19.55], [0.644, 7.221, 13.706], [1.544, 5.079, 7.375], [6.196, 0.616, 5.507], [9.408, 1.479, 12.584], [2.943, 0.653, 14.608], [1.729, 8.028, 12.847], [0.556, 6.672, 5.649], [1.12, 1.75, 11.038], [3.361, 2.144, 12.424], [10.387, 0.167, 5.775], [2.803, 8.039, 6.154], [2.924, 4.26, 7.145], [10.362, 2.497, 11.73], [10.269, 0.291, 7.385], [8.328, 5.451, 17.085], [8.423, 1.447, 21.148], [5.994, 5.095, 22.103], [6.958, 4.437, 14.836], [1.719, 6.842, 23.08], [4.938, 6.852, 20.646], [8.941, 10.057, 14.365], [1.71, 6.724, 19.192], [4.871, 3.383, 18.324], [5.453, 10.371, 18.356], [6.509, 8.669, 18.038], [8.362, 8.636, 21.031], [9.404, 1.593, 22.857], [3.016, 4.965, 19.238], [3.337, 1.968, 19.199], [5.992, 1.595, 22.11], [8.19, 3.343, 23.204], [3.048, 8.593, 23.041], [6.882, 6.848, 21.484], [0.291, 4.931, 19.146], [6.059, 4.924, 18.201], [1.719, 10.339, 23.083], [3.86, 8.584, 21.158], [6.882, 3.344, 21.485], [1.612, 3.249, 19.095], [8.188, 6.837, 23.2], [8.209, 2.015, 14.931], [4.636, 6.974, 16.994], [3.971, 9.528, 17.4], [9.692, 10.221, 18.335], [9.406, 5.094, 22.845], [0.244, 1.452, 14.809], [8.474, 8.175, 14.446], [3.044, 1.591, 23.031], [-0.033, 3.335, 22.141], [0.472, 3.646, 12.706], [6.882, 10.345, 21.488], [8.394, 5.153, 21.098], [2.413, 6.659, 21.21], [8.188, 10.339, 23.21], [-0.034, 6.841, 22.144], [-0.034, 10.339, 22.153], [5.992, 8.595, 22.112], [0.679, 5.088, 23.917], [3.961, 5.119, 21.2], [3.898, 1.612, 21.198], [0.229, 8.653, 16.987], [8.73, 4.858, 18.987], [8.533, 3.724, 15.921], [9.074, 2.984, 17.706], [9.404, 8.593, 22.853], [8.414, 8.725, 18.891], [3.046, 5.095, 23.029], [2.042, 7.483, 17.266], [0.288, 1.934, 19.729], [2.635, 10.421, 21.284], [3.928, 3.885, 16.682], [-0.067, 7.719, 18.816], [6.577, 6.685, 17.358], [4.963, 10.309, 20.355], [0.679, 1.593, 23.926], [8.975, 1.518, 19.12], [7.37, 10.519, 19.44], [4.295, 5.195, 14.326], [2.511, 3.312, 21.218], [1.718, 3.34, 23.078], [0.678, 8.588, 23.925], [0.215, 7.974, 15.093], [3.403, 9.19, 13.408], [1.551, 2.531, 17.238], [5.807, 1.72, 17.789], [5.013, 3.393, 20.508], [5.263, 3.854, 10.28], [6.935, 0.545, 11.736], [1.538, 8.453, 10.506], [1.335, 10.284, 16.764], [6.07, 5.749, 14.162], [7.669, 3.223, 19.652], [3.184, 6.012, 12.446], [4.736, 2.614, 14.56], [6.832, 7.091, 15.22], [1.662, 10.497, 19.174], [9.059, 5.859, 11.204], [8.727, 8.268, 16.746], [10.208, 4.276, 15.156], [1.645, 1.304, 15.91], [7.659, 6.752, 19.294]]}, "run_times": ["melt and quench of 2 cells with the learned potential PET-MAD, 64 runs (159 atoms): 2,550 to 6,234 s each on 4 vCPUs (AMD EPYC, Intel Xeon).", "r²SCAN relaxation, 128 runs (159 atoms): 99 to 938 s each on 16 vCPUs (AMD EPYC, Intel Xeon).", "HSE06 single point, 4 runs (159 atoms): 542 to 815 s each on 16 vCPUs (AMD EPYC, Intel Xeon)."]}